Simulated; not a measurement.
{"formula": "RbHg2F8", "space_group": "P-1", "property": "relaxed structure and formation energy", "method": {"name": "r²SCAN", "program": "our DFT code", "known_error": "On oxides and halides in our tests, it missed measured formation enthalpies by 0.07 eV per atom and volumes by 1% on average. Its competing phases and elements may have used any of our builds. Put on one zero, their energies agreed within 0.13 meV per atom in nine of ten, but about one magnetic run in fifty ended in another state."}, "notes": ["A learned potential took the relaxation's first steps, and DFT finished it. No distortion of lower symmetry was looked for, except any that an order of spins or orbitals brings, so the crystal may be unstable against one.", "The values with spin–orbit coupling rest on a further run, with no atom moved and the spins started along c. All the others leave it out. In our tests on six compounds, our DFT code and VASP differed by 0.01 eV per atom on average in the coupling's effect on the formation energy.", "The hull is built from a list of measured and predicted phases of these elements, in the same method. Most of those were relaxed by a learned potential and then loosely by DFT, which in a few left the potential's cell as it was.", "The states at the Fermi level are averaged over about 0.1 eV.", "A label such as F1 counts that element's sites, in the structure's order.", "The formation energy is relative to bcc Rb, solid Hg and F₂ molecules.", "Without a U, r²SCAN can turn an insulating oxide or halide with moments into a metal.", "r²SCAN can give a metal moments that are too large, or that the real one lacks, and can choose the wrong order."], "caution": "Some of these results are doubtful; see the notes after them.", "structure": {"cell": {"a": 4.486, "b": 6.557, "c": 6.754, "alpha": 61.72, "beta": 86.75, "gamma": 85.52}, "sites": [["Rb", "1a", 0, 0, 0], ["Hg", "2i", 0.425, 0.3363, 0.3121], ["F", "2i", 0.0647, 0.2694, 0.508], ["F", "2i", 0.2215, 0.5997, 0.8959], ["F", "2i", 0.4028, 0.0417, 0.2959], ["F", "2i", 0.4435, 0.6528, 0.2804]], "relaxed_in": "r²SCAN", "before_relaxation": {"source": "a guess, made by putting other elements into another crystal's structure, and relaxing or resizing it with learned potentials", "space_group": "P1", "cell": {"a": 4.429, "b": 6.561, "c": 6.845, "alpha": 63.04, "beta": 86.25, "gamma": 85.56}, "sites": [["Rb", "1a", 0, 0, 0], ["Hg", "1a", 0.4314, 0.3404, 0.2992], ["Hg", "1a", 0.5852, 0.6665, 0.6893], ["F", "1a", 0.0732, 0.2739, 0.4954], ["F", "1a", 0.2264, 0.6068, 0.8882], ["F", "1a", 0.4156, 0.0489, 0.2845], ["F", "1a", 0.4489, 0.65, 0.2745], ["F", "1a", 0.5674, 0.3572, 0.7141], ["F", "1a", 0.6017, 0.9593, 0.701], ["F", "1a", 0.7914, 0.4006, 0.1011], ["F", "1a", 0.9425, 0.7326, 0.4923]]}}, "values": {"formation_energy_eV_per_atom": -1.543, "energy_above_hull_meV_per_atom": 0, "cohesive_energy_eV_per_atom": 2.33, "band_gap_eV": 0.0, "states_at_fermi_level_per_eV_per_atom": 0.36, "unenhanced_sommerfeld_coefficient_mJ_per_K2_per_mol_of_atoms": 0.86, "density_g_per_cm3": 6.08, "volume_Å3_per_atom": 15.85, "magnetic_order": "antiferromagnetic", "kind_of_order_is_decided_in_this_method": false, "net_moment_μB_per_formula_unit": 0.0, "formation_energy_with_spin_orbit_eV_per_atom": -1.561, "band_gap_with_spin_orbit_eV": 0.0, "states_at_fermi_level_with_spin_orbit_per_eV_per_atom": 0.38, "dimensions_of_bonding": 3, "is_polar": false, "nearest_neighbours_Å": {"Hg–F": 1.97, "Rb–F": 2.89}, "neighbours": {"Rb": "12 F at 2.89 to 3.36 Å [distorted RbF₁₂ cuboctahedron; 2 more F at 3.85 Å]", "Hg": "6 F (4 at 1.97 to 2.00 and 2 at 2.68 to 2.73 Å) [HgF₄ square, angles 87 to 93°; 1 more F at 2.88 Å]", "F1": "1 Hg at 1.97 Å and 1 Rb at 2.94 Å", "F2": "2 Hg at 1.99 and 2.68 Å (107° apart) and 1 Rb at 3.10 Å", "F3": "2 Hg at 2.00 and 2.73 Å and 2 Rb at 2.89 and 3.32 Å", "F4": "1 Hg at 1.99 Å and 2 Rb at 2.89 and 3.36 Å"}, "shortest_distances_of_other_pairs_Å": {"Hg–Hg": 3.76}, "lowest_mixture_of_other_formulas": [{"formula": "RbHgF4", "space_group": "C2/c", "share_of_atoms": 0.545, "formation_energy_eV_per_atom": -1.924, "structure_is_from": "Alexandria"}, {"formula": "HgF4", "space_group": "P2_1/c", "share_of_atoms": 0.455, "formation_energy_eV_per_atom": -1.067, "structure_is_from": "our own calculations"}], "energy_above_that_mixture_meV_per_atom": -8}, "notes_on_the_results": {"notes": ["The crystal's relaxation began in space group P1 with 11 atoms in the primitive cell, and ended within 0.03 Å of the higher symmetry of space group P-1.", "Through its 6 F, Hg shares edges with 2 Hg. That count leaves out Rb.", "Learned potentials relaxed some other structures of this formula and put them higher, and DFT didn't calculate them, so one may still be lower.", "The magnetic order is undecided, since the lowest states are too close to rank with confidence.", "Its Fermi level lies about 0.3 eV above a gap of about 1.2 eV, with 2 electrons between them for every 22 atoms."]}, "run_times": {"relaxation_and_ground_state": ["The learned potential PET-MAD, first guess at the structure, which DFT may not use (11 atoms): 13 s on 4 vCPUs (Intel Xeon).", "Our DFT code, r²SCAN single point, 2 runs (11 atoms): 16 s (160 k-points, light settings) and 26 s (60 k-points, spin-polarised) on 4 vCPUs (Intel Xeon).", "Our DFT code, r²SCAN single point, 20 runs (spin-polarised): from 11 s (11 atoms, 192 k-points, light settings) to 42 s (22 atoms, 96 k-points, light settings) on 16 vCPUs, summing to 6.2 min.", "Our DFT code, r²SCAN relaxation, 8 runs: from 41 s (11 atoms, 560 k-points, spin-polarised, 2 steps) to 2.5 min (22 atoms, 120 k-points, spin-polarised, 9 steps) on 16 vCPUs, summing to 9.8 min.", "Our DFT code, r²SCAN single point with band energies (22 atoms, 280 k-points, bands at 354 k-points, spin-polarised): 2.0 min on 16 vCPUs (AMD EPYC).", "Our DFT code, r²SCAN single point with density of states (22 atoms, 70 k-points, 560-point k-mesh for the density of states, spin-polarised): 27 s on 16 vCPUs (AMD EPYC).", "Our DFT code, r²SCAN+SOC single point with density of states (22 atoms, 70 k-points, 560-point k-mesh for the density of states): 2.8 min on 16 vCPUs (AMD EPYC).", "Together these used 5.7 vCPU-hours."]}}